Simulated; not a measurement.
{"formula": "RbTaO3", "space_group": "C2/m", "property": "effective masses", "method": {"name": "r²SCAN without spin–orbit coupling or phonons, as the bare bands' conductivity masses, averaged over each edge's carriers at 300 K", "program": "The DFT code and BoltzTraP2 26.3.1"}, "notes": ["A carrier's mass is the harmonic mean over directions.", "The distance to the next band is the least at one k-point, among the states within 0.1 eV of the edge.", "Spin–orbit coupling on its heavy atoms can change the masses markedly.", "Coordinates of k are in the reciprocal axes of the conventional cell.", "The remaining notes are on the crystal's structure and ground state.", "In a wide-gap oxide of Ti, V, Nb, Ta, Mo or W, the gap in r²SCAN is typically 0 to 15% below the measured edge of absorption, by our tests."], "caution": "Some of these results are doubtful; see the notes after them.", "structure": {"cell": {"a": 9.614, "b": 8.52, "c": 8.169, "beta": 95.06}, "sites": [["Rb", "4g", 0, 0.234, 0], ["Rb", "4i", 0.3382, 0, 0.2608], ["Ta", "4h", 0, 0.1894, 0.5], ["Ta", "4i", 0.2604, 0, 0.6959], ["O", "4i", 0.1227, 0, 0.448], ["O", "4i", 0.3315, 0, 0.909], ["O", "8j", 0.1135, 0.34, 0.3977], ["O", "8j", 0.1197, 0.1672, 0.7111]], "relaxed_in": "r²SCAN", "starting_structure": "a measured one from the Crystallography Open Database"}, "values": {"electron_mass_mₑ": 5.0, "electron_masses_by_direction_mₑ": {"at 2° from a": 2.8, "along b": 5.0, "at 2° from the normal to the ab plane": 26}, "electron_density_of_states_mass_mₑ": 4.7, "effective_density_of_conduction_states_at_300_K_per_cm3": 2.5e+20, "conduction_bottom_at": "zone-boundary point k = (1, 0, 0)", "distance_to_the_next_conduction_band_eV": 0.46, "hole_mass_mₑ": 11, "hole_masses_by_direction_mₑ": {"along b": 5.2, "at 2° from c": 17, "at 2° from the normal to the bc plane": 30}, "hole_density_of_states_mass_mₑ": 13, "effective_density_of_valence_states_at_300_K_per_cm3": 1.2e+21, "valence_top_at": "zone-boundary point k = (0.5, 0.5, 0)", "distance_to_the_next_valence_band_eV": 0.1}, "ground_state": {"method": "r²SCAN", "program": "dft", "energy_above_hull_meV_per_atom": 0, "magnetic_order": "none"}, "notes_on_the_results": {"notes": ["HSE06 puts the valence top near k = (0, 0.4, 0), so the holes' masses may differ from these."], "on_the_method": {"known_error": "We have no test on bands as narrow as its electrons' and holes', whose masses depend strongly on the functional, and whose real carriers often hop as small polarons."}}, "run_times": {"this_property": ["r²SCAN single point with band energies, 4 runs (20 atoms, 32 k-points): from 9 s (bands at 54 k-points) to 28 s (bands at 320 k-points) on 16 vCPUs (AMD EPYC), summing to 69 s.", "r²SCAN single point with band energies (20 atoms, 32 k-points, bands at 1 k-point): 11 s on 4 vCPUs (AMD EPYC).", "BoltzTraP2, band interpolation and Boltzmann transport (20 atoms, 7 bands, 280 irreducible k-points): 5 s on 4 vCPUs (AMD EPYC).", "Together these used 19 vCPU-minutes."]}}